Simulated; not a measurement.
{"formula": "Cs2GeCl6", "space_group": "Fm-3m", "property": "point defect", "of": {"defect": "Cl vacancy"}, "method": {"name": "r²SCAN+rVV10 supercell at one k-point, searched from several starting structures in PBEsol, corrected for its size, and set against HSE06's band edges", "program": "VASP 6.6.1, with our DFT code for the band edges and the permittivity, and pydefect 0.10.1 for the correction", "known_error": "Seven anion vacancies' levels were 0.6 eV from measured ones on average; formation energies were 0.5 eV off for Schottky and Frenkel pairs, nearly all in halides, and a like calculation of neutral oxygen vacancies was 0.8 eV off."}, "notes": ["Charges from +1 to −1 were calculated, in a supercell of 54 atoms whose images lie 12.4 Å apart. There, at one mean-value k-point, away from Γ, VASP relaxed five defect structures with PBEsol, and then, with r²SCAN+rVV10, the best at each charge that the defect held. A relaxation stops, often at its first step in the second functional, once it is predicted to gain under 4 meV more in the first or 8 meV in the second, and that gain is counted. One that runs out of steps may have up to 50 meV left. The size correction (after Kumagai and Oba) uses a static permittivity of 5.0.", "The remaining notes are on the crystal's structure and ground state.", "The gap of a halide in r²SCAN+rVV10 is typically 25 to 35% too narrow, by our tests."], "caution": "Some of these results are doubtful; see the notes after them.", "structure": {"cell": {"a": 10.147}, "sites": [["Cs", "8c", 0.25, 0.25, 0.25], ["Ge", "4a", 0, 0, 0], ["Cl", "24e", 0.2281, 0, 0]], "relaxed_in": "r²SCAN+rVV10", "starting_structure": "a measured one from the Crystallography Open Database"}, "values": {"host_band_gap_eV": 3.46, "stable_charges": [1, 0, -1], "transition_levels": [{"charges": "+1/0", "above_valence_band_eV": 2.53, "below_conduction_band_eV": 0.94}, {"charges": "0/-1", "above_valence_band_eV": 3.08, "below_conduction_band_eV": 0.38}], "formation_energy_with_fermi_level_at_valence_band_top_eV": {"+1": -1.78, "0": 0.75, "-1": 3.83}, "formation_energy_with_fermi_level_in_mid_gap_eV": -0.05, "growth_for_these_energies": {"favours_the_defect": "most", "chemical_potentials_from_elements_at_0_K_eV": {"Cl": -1.49}, "in_equilibrium_with": ["solid CsCl from the Materials Project", "solid Cs₃Ge₂Cl₉ (structure by analogy)"]}, "opposite_growth": {"chemical_potentials_from_elements_at_0_K_eV": {"Cl": -1.2}, "in_equilibrium_with": ["Cl₂ gas at 1000 K and 1 bar"], "adds_to_formation_energy_eV": 0.29}, "unpaired_electrons": {"+1": 0, "0": 1, "-1": 0}, "capture_of_a_carrier": {"charge_before": 0, "captures": "hole", "zero_phonon_line_eV": 2.53, "relaxation_energy_eV": 1.26, "mean_phonon_energy_meV": 26, "huang_rhys_factor": 47.6, "classical_barrier_to_nonradiative_capture_eV": 0.32, "emission_peak_if_radiative_eV": 1.27, "emission_width_at_300_K_eV": 0.63}}, "ground_state": {"method": "r²SCAN+rVV10", "program": "our DFT code", "energy_above_hull_meV_per_atom": 0, "magnetic_order": "none"}, "notes_on_the_results": {"notes": ["Aligned by the mean electrostatic potential, HSE06's valence-band top lies 0.61 eV below r²SCAN+rVV10's, and its conduction-band bottom 0.34 eV above r²SCAN+rVV10's, whose gap is 2.52 eV with the supercell's settings. Unless it is said below, a deep level stays put while those edges move, so its depth changes by that edge's shift.", "At a charge of +1, its nearest Ge (at first 2.32 Å away) moves about 0.35 Å outwards. At a charge of 0, with one unpaired electron and 94% of the atoms' spin on one Ge and four Cl, its nearest Ge (at first 2.32 Å away) moves about 0.15 Å outwards. At a charge of −1, its nearest Ge (at first 2.32 Å away) moves about 0.1 Å inwards.", "At a charge of 0 the defect can capture a hole from the valence-band top, which frees 2.53 eV. The atoms then move, by 4.5 amu^½ Å in mass-weighted distance, and give 1.26 eV to phonons, so the emission peaks at 1.27 eV. Of that relaxation, 0.22 eV is the correction for the cell's size, mostly for the ions' polarisation beyond it. The motion and its forces are only those within the cell. By the forces that set off that motion, the phonons' mean energy is 26 meV, and so the Huang–Rhys factor is 48. That makes the band 0.43 eV wide at half its height in the cold, and 0.63 eV at 300 K. The two states' parabolas cross 0.32 eV up, which is the classical barrier to capture without light. Any error in HSE06's gap passes into these energies. Stiff modes rule the phonons' mean energy, so the Huang–Rhys factor is a lower bound. The hole is taken from its band's edge, though by this method it first traps itself in this crystal, by 0.66 eV, which would lower the zero-phonon line by as much. In our tests in GaN, this method's emission peaks were 0.15 to 0.9 eV too low.", "Cl₂ is taken as no richer than at 1000 K and 1 bar, and all else is at 0 K. With the Fermi level less than 1.78 eV above the valence-band top its energy is below zero, so it would form until it had pushed the Fermi level back.", "By this method, the last electron at a charge of −1 is bound hardly more deeply, if at all, than one that traps itself in the perfect crystal, which gains 0.39 eV with its self-interaction avoided. So it may belong or pass to the host, and that charge may not be stable. HSE06 often makes so wide a gap too narrow, by a few tenths of an eV or, in the widest, by over 2 eV, so levels may lie further from one edge or both than is given, and one just inside the true gap may be missed. The edges' error also passes into the formation energies of charged states, and of those with a shallow or localised carrier."]}, "run_times": {"this_property": ["Our DFT code, r²SCAN single point, 2 runs (9 atoms): 6 s (4×4×4 k-mesh) and 7 s (6×6×6 k-mesh) on 4 vCPUs (AMD EPYC).", "Our DFT code, r²SCAN single point with band energies, 2 runs (9 atoms, 4×4×4 k-mesh): 6 s (bands at 20 k-points) and 6 s (bands at 2 k-points) on 4 vCPUs (AMD EPYC).", "Our DFT code, HSE06 single point (9 atoms, 4×4×4 k-mesh): 11 s on 16 vCPUs (AMD EPYC).", "Our DFT code, r²SCAN single point with band energies (9 atoms, 4×4×4 k-mesh, bands at 4 k-points): 7 s on 4 vCPUs (Intel Xeon).", "Our DFT code, r²SCAN DFPT Γ-point phonons, permittivity and Born charges with their ground state (9 atoms, 4×4×4 k-mesh, further k-points of its own for the field's response): 11 s on 16 vCPUs (AMD EPYC).", "pydefect, finite-size charge corrections, 6 runs: 2 to 4 s each on 4 vCPUs, summing to 17 s.", "Its runs, timed or not, include those on the perfect crystal, and any on an element, but not those behind its hull of competing phases."]}}